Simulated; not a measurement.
{"formula": "Mn4Si5O15", "space_group": "P-1", "property": "magnetic ground state among collinear orders", "method": {"name": "r²SCAN+U (U = 1.7 eV on Mn)", "program": "dft", "known_error": "On oxides and halides with a U in our tests, it told rightly whether a magnet has a net moment or is an antiferromagnet in 158 of 184, missed measured ordered moments by 0.3 μB on average, and gave an order to 10 of 11 that really have none. Its competing phases and elements may have used any of our builds. Put on one zero, their energies agreed within 0.13 meV per atom in nine of ten, but about one magnetic run in fifty ended in another state."}, "notes": ["The moments are spins alone, and a site's is that within a sphere whose radius is about 0.4 of its atom's shortest bond.", "A label such as Mn1 counts that element's sites, in the structure's order.", "In our tests on oxides, the gap in r²SCAN with a U missed measured ones by 0.5 eV on average, and was about as often too wide as too narrow."], "caution": "Some of these results are doubtful; see the notes after them.", "values": {"magnetic_order": "antiferromagnetic", "kind_of_order_is_decided_in_this_method": false, "net_moment_μB_per_formula_unit": 0.0, "site_moments_μB": {"Mn1": [4.19, -4.19], "Mn2": [3.3, -3.3], "Mn3": [4.15, -4.15], "Mn4": [3.25, -3.25], "O2": [0.06, -0.06], "O3": [0.03, -0.03], "O11": [0.04, -0.04]}, "list_of_orders": [{"order": "the ground state's order (spins opposed in all of the Mn2–Mn2 pairs at 3.15 Å, all of the Mn2–Mn3 pairs at 3.28 Å, all of the Mn1–Mn2 pairs at 3.33 Å, none of the Mn4–Mn4 pairs at 4.54 Å and none at 4.95 Å)", "energy_meV_per_magnetic_atom": -2.3}, {"order": "spins opposed in all of the Mn2–Mn2 pairs at 3.15 Å, all of the Mn2–Mn3 pairs at 3.28 Å, all of the Mn1–Mn2 pairs at 3.33 Å, none of the Mn4–Mn4 pairs at 4.54 Å and all at 4.95 Å", "energy_meV_per_magnetic_atom": -2.2}, {"order": "spins opposed in all of the Mn2–Mn2 pairs at 3.15 Å, all of the Mn2–Mn3 pairs at 3.28 Å, all of the Mn1–Mn2 pairs at 3.33 Å, all of the Mn4–Mn4 pairs at 4.54 Å and all at 4.95 Å", "energy_meV_per_magnetic_atom": -1.9}, {"order": "parallel spins", "energy_meV_per_magnetic_atom": 0}]}, "structure": {"cell": {"a": 6.566, "b": 7.386, "c": 12.002, "alpha": 106.08, "beta": 94.97, "gamma": 93.71}, "sites": [["Mn", "2i", 0.0365, 0.1076, 0.1656], ["Mn", "2i", 0.1212, 0.3249, 0.4495], ["Mn", "2i", 0.1869, 0.4948, 0.7341], ["Mn", "2i", 0.2485, 0.7398, 0.0317], ["Si", "2i", 0.1652, 0.0622, 0.6492], ["Si", "2i", 0.2255, 0.2727, 0.9161], ["Si", "2i", 0.2956, 0.5408, 0.2549], ["Si", "2i", 0.381, 0.7274, 0.5177], ["Si", "2i", 0.4873, 0.2005, 0.1219], ["O", "2i", 0.0269, 0.0847, 0.343], ["O", "2i", 0.0358, 0.1731, 0.9614], ["O", "2i", 0.0987, 0.4021, 0.2637], ["O", "2i", 0.1113, 0.242, 0.6047], ["O", "2i", 0.1807, 0.5941, 0.545], ["O", "2i", 0.2037, 0.4846, 0.9112], ["O", "2i", 0.2549, 0.6447, 0.1566], ["O", "2i", 0.2705, 0.8272, 0.8912], ["O", "2i", 0.2629, 0.1494, 0.7857], ["O", "2i", 0.3304, 0.943, 0.5754], ["O", "2i", 0.3335, 0.0356, 0.1346], ["O", "2i", 0.3722, 0.6923, 0.3782], ["O", "2i", 0.3997, 0.3108, 0.4296], ["O", "2i", 0.4321, 0.2582, 0.9993], ["O", "2i", 0.4881, 0.4025, 0.2249]], "relaxed_in": "r²SCAN+U (U = 1.7 eV on Mn)", "starting_structure": "a calculated one from the Materials Project"}, "ground_state": {"method": "r²SCAN+U", "program": "dft", "energy_above_hull_meV_per_atom": 67}, "notes_on_the_results": {"notes": ["By their coarse meshes of k-points, the list's energies can be several meV off.", "The magnetic order is undecided, since the lowest states are too close to rank with confidence. One of them has a net moment of 9.0 μB per formula unit, and the values are for another. Spins are opposed in all of the Mn2–Mn2 pairs at 3.13 Å and in none of the Mn1–Mn4 pairs at 3.22 Å.", "This is the lowest state found from 50 collinear starts. The list's distances and energies, per Mn, are from rougher runs with fewer k-points, on the structure relaxed from parallel spins. With the two compared states relaxed and with the full k-points, this state lies 3.4 meV per Mn below parallel spins. In the rougher runs, an opposed order at −0.8 meV per Mn has a gap in r²SCAN+U that is 0.44 eV wider than parallel spins'. The list leaves out further states, from −1.8 up.", "The electrons with a U may settle in several states, and this is the lowest that a search found in this cell."]}}